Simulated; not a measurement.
{"formula": "HfRu5Al4", "space_group": "P4/mmm", "property": "Mössbauer parameters", "of": {"nucleus": "99Ru"}, "method": {"name": "r²SCAN", "program": "dft", "known_error": "In our tests its isomer shifts missed 11 measured ones by 0.06 mm/s on average, of a range of 1.9."}, "notes": ["The parameters are for atoms at rest. Velocities are for the γ ray of 89.4 keV. The coupling is eQVzz, for the excited level's tabulated quadrupole moment Q of +231 mb (Stone, IAEA, INDC(NDS)-0833, 2021). A site's number counts its element's sites in the structure's order.", "The isomer shift is against Ru metal, from the density at the nucleus by a straight line that is fitted to the measured shifts of 11 sites. Four of those are complex ions, which we calculated in salts of our own choice. We haven't compared this nucleus's calculated couplings with measured ones.", "Spin–orbit coupling is left out, which can move the gradients at and beside Hf. In our tests it moved some heavy elements' by next to nothing, and Bi's in Bi₂Se₃ by over half."], "values": {"sites": {"Ru1": {"isomer_shift_mm_per_s": -0.42, "quadrupole_coupling_mm_per_s": -0.15, "Vzz_1e21_V_per_m2": -1.97, "asymmetry": 0, "Vzz_axis": "along c"}, "Ru2": {"isomer_shift_mm_per_s": -0.24, "quadrupole_coupling_mm_per_s": 0.11, "Vzz_1e21_V_per_m2": 1.36, "asymmetry": 0, "Vzz_axis": "along c (towards a neighbouring Ru)"}, "Ru3": {"isomer_shift_mm_per_s": -0.41, "quadrupole_coupling_mm_per_s": -0.16, "Vzz_1e21_V_per_m2": -2.13, "asymmetry": 0, "Vzz_axis": "along c"}}, "mean_isomer_shift_mm_per_s": -0.35}, "structure": {"cell": {"a": 3.058, "c": 15.002}, "sites": [["Hf", "1a", 0, 0, 0], ["Ru", "1d", 0.5, 0.5, 0.5], ["Ru", "2h", 0.5, 0.5, 0.1098], ["Ru", "2h", 0.5, 0.5, 0.3049], ["Al", "2g", 0, 0, 0.2084], ["Al", "2g", 0, 0, 0.4025]], "relaxed_in": "r²SCAN", "starting_structure": "a calculated one from the Alexandria database"}, "ground_state": {"method": "r²SCAN", "program": "dft", "energy_above_hull_meV_per_atom": 31, "magnetic_order": "none"}, "notes_on_the_results": {"notes": ["At Ru1, a coarser mesh of k-points changes the quadrupole coupling by 0.02 mm/s.", "By Löwdin's projections, Ru1's d orbitals hold 7.59 electrons, and dxy + dx²−y² − (dxz + dyz)/2 − dz² is 0.00, with z along the axis of Vzz; Ru2's d orbitals hold 7.52 electrons, and dxy + dx²−y² − (dxz + dyz)/2 − dz² is +0.01, with z along the axis of Vzz; Ru3's d orbitals hold 7.59 electrons, and dxy + dx²−y² − (dxz + dyz)/2 − dz² is +0.01, with z along the axis of Vzz. These counts move charge from anions to cations, so they compare only between sites with like neighbours, and to about 0.03 electron. A positive imbalance makes Vzz more positive, but uneven p orbitals, which aren't counted, often outweigh it."]}, "run_times": {"this_property": ["r²SCAN single point with electric field gradients (10 atoms, 2,888 k-points): 13 s on 16 vCPUs (AMD EPYC).", "r²SCAN single point with electric field gradients (10 atoms, 1,350 k-points): 30 s on 4 vCPUs (AMD EPYC).", "r²SCAN single point (10 atoms, 676 k-points): 24 s on 4 vCPUs (AMD EPYC).", "Together these used 7.1 vCPU-minutes."]}}